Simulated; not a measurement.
{"reaction": "InCl2(OSiH3) → InCl(OSiH3) + Cl", "what": "Loss of Cl from dichloro(siloxo)indium as a radical, in the gas", "ligands": {"OSiH3": "siloxo"}, "about": "Each species is calculated as one uncharged molecule in vacuum, in its lowest form found, whatever its form in a real solid, liquid or vapour. Molecules are chosen to fill series, and some have never been made.", "series": ["Loss of Cl from MCl2(OSiH3) as a radical, in the gas", "Loss of Cl from InCl2Z as a radical, in the gas"], "method": {"program": "The DFT code, in Gaussian basis sets, with all electrons and scalar relativity (X2C).", "structures": "Shapes, conformers and spins were searched with the learned potential OrbMol-v2. The lowest few of each spin were then relaxed in PBE0-D3(BJ), which also gave the harmonic vibrations. That used x2c-TZVPPall on C and H, and the energies' basis on other atoms.", "energies": "Single points on those structures, each with a search for lower electronic states, in x2c-TZVPPall (quadruple zeta from K on) with added diffuse functions, and with no counterpoise correction. Open shells are unrestricted, and so is a singlet where that lowers it. Each species has the spin that is lowest in ωB97M-V, which is the main method. ωB97M(2) is a double hybrid.", "CCSD(T)": "On restricted Hartree–Fock orbitals, in x2c-TZVPPall, plus MP2's change on going to x2c-QZVPPall with added diffuse functions. Hf to Hg instead have cc-pwCVTZ-PP and cc-pwCVQZ-PP, with core potentials. The valence is correlated, with any shells just under it, and the rest is frozen. It isn't extrapolated to a complete basis.", "thermal_terms": "An ideal gas at 1 bar, of rigid rotors with PBE0-D3(BJ)'s unscaled harmonic vibrations. The entropy of modes under about 100 cm⁻¹ is damped by Grimme's formula. Only one conformer counts, so entropies and free energies of floppy molecules are rough. All the methods share these terms, and the spin–orbit shift.", "charges_and_bond_orders": "Intrinsic charges and spin populations come from the DFT code's own form of intrinsic atomic orbitals, and bond orders are Wiberg–Mayer indices in similar orbitals.", "spin_orbit_coupling": "Its shift is that of self-consistent two-component PBE0, in a triple-zeta basis with spin–orbit core potentials on heavy atoms. A light degenerate radical has its first-order lowering instead, and a free F, Cl or Br atom has its hydride's shift plus that lowering (an atom's from the DFT code's built-in PBE atom)."}, "check_against_measurements": "This reaction counts as unchecked, as the check had too few cases like it. On 36 measured main-group bond enthalpies (nearly all to H, halogens or alkyls, and none of them to Ga or In), ωB97M-V is off by a mean of 10 kJ/mol (3.1%), and passes the marks that were set beforehand.", "check_of_the_search": "Of 139 random reactions that were searched again, with 2.5 times the effort and other random starts, 0 of 263 species and 2 of 32 saddles came out over 4 kJ/mol lower. The largest fall in a barrier was 41 kJ/mol (13%). The reaction enthalpies moved by a mean of 0.1 kJ/mol (0.04%). That leaves out 1 whose repeat hadn't ended.", "products_less_reactants": {"enthalpy_at_298_K_kJ_per_mol": {"ωB97M-V": 363.9, "PBE0-D3(BJ)": 354.0, "r²SCAN-D4": 353.1, "ωB97M(2)": 361.1, "CCSD(T)": 356.0}, "agreement": "The 5 values agree on its sign. They span 11 kJ/mol, or 3% of ωB97M-V's.", "its_parts_kJ_per_mol": {"ωB97M-V electronic energy": 370.1, "spin–orbit shift": -3.6, "PBE0-D3(BJ) zero-point energy": -4.5, "heating to 298 K": 1.9}, "PBE0-D3(BJ)_entropy_at_298_K_J_per_mol_K": 135, "ωB97M-V_Gibbs_energy_at_1_bar_kJ_per_mol": {"298 K": 324, "500 K": 295, "700 K": 267}, "D3(BJ)_dispersion's_part_of_PBE0's_value_kJ_per_mol": 5.0}, "the_broken_bond_in_PBE0-D3(BJ)": {"ligand": "Cl", "distances_Å": {"In–Cl": 2.299}, "bond_order": 0.92, "relaxed_force_constant_N_per_m": 225, "ligand's_intrinsic_charge_e": -0.35, "ligand's_Bader_charge_e": -0.55, "electronic_energy_to_part_the_unrelaxed_fragments_kJ_per_mol": 363, "their_relaxation_afterwards_kJ_per_mol": {"the rest": -4, "the ligand": 0}}, "ceilings_on_the_rate": {"method": "A rough ceiling, as no path was searched: the equilibrium constant, times the rate at which the two products would rejoin if every collision of hard spheres 5 Å across did so, and at most kT/h. A barrier to rejoining, a change of spin or the need to line up makes the real rate lower, perhaps by powers of ten. It's the forward rate alone, in the high-pressure limit, so a small molecule at a reactor's pressure can be far slower, and a surface far faster. The rates aren't checked against measurements, and an error of 10 kJ/mol changes one 8-fold at 300 °C. The methods share their entropies, whose error can be tenfold too, and isn't in the spread.", "200 °C": {"log10_of_the_rate_per_s": {"ωB97M-V": -23.2, "PBE0-D3(BJ)": -22.1, "r²SCAN-D4": -22.0, "ωB97M(2)": -22.9, "CCSD(T)": -22.3}, "spread_across_methods_in_powers_of_ten": 1.2, "in_ωB97M-V": {"set_by": "the products' parting", "ΔH_kJ_per_mol": 364, "log10_of_the_prefactor_of_exp(−ΔH/RT)_per_s": 17.0}}, "300 °C": {"log10_of_the_rate_per_s": {"ωB97M-V": -16.2, "PBE0-D3(BJ)": -15.3, "r²SCAN-D4": -15.2, "ωB97M(2)": -15.9, "CCSD(T)": -15.5}, "spread_across_methods_in_powers_of_ten": 1.0, "in_ωB97M-V": {"set_by": "the products' parting", "ΔH_kJ_per_mol": 364, "log10_of_the_prefactor_of_exp(−ΔH/RT)_per_s": 17.0}}, "400 °C": {"log10_of_the_rate_per_s": {"ωB97M-V": -11.3, "PBE0-D3(BJ)": -10.5, "r²SCAN-D4": -10.4, "ωB97M(2)": -11.0, "CCSD(T)": -10.6}, "spread_across_methods_in_powers_of_ten": 0.8, "in_ωB97M-V": {"set_by": "the products' parting", "ΔH_kJ_per_mol": 364, "log10_of_the_prefactor_of_exp(−ΔH/RT)_per_s": 17.0}}}, "species": [{"species": "InCl2(OSiH3)", "name": "dichloro(siloxo)indium", "formula": "H3Cl2InOSi", "spin": "singlet", "starts_relaxed": {"by the learned potential": 24, "by DFT, until clearly higher": 5}, "in_PBE0-D3(BJ)": {"bonds_to_the_centre": [{"ligand": "Cl", "count": 2, "distances_Å": {"In–Cl": 2.289}, "bond_order": 0.95, "relaxed_force_constant_N_per_m": 235, "ligand's_intrinsic_charge_e": -0.34}, {"ligand": "OSiH3", "count": 1, "distances_Å": {"In–O": 1.952}, "bond_order": 0.76, "relaxed_force_constant_N_per_m": 321, "ligand's_intrinsic_charge_e": -0.48}], "angles_degrees": {"Cl–In–Cl": [122], "Cl–In–O": [119]}, "centre's_charge_e": {"intrinsic": 1.17, "Bader": 1.73}, "dipole_moment_D": 0.24, "highest_filled_level_eV": -8.84, "orbital_gap_eV": 6.06, "zero_point_energy_kJ_per_mol": 81.5, "entropy_at_298_K_J_per_mol_K": 405, "strongest_harmonic_infrared_bands_[cm⁻¹,km/mol]": [[721, 98], [952, 120], [971, 725], [2200, 231], [2227, 129]], "atoms_Å": "In 0.000 0.000 0.000; Cl 0.443 -2.139 -0.683; Cl -0.189 0.565 2.221; Si -0.539 2.997 -1.316; O -0.221 1.390 -1.354; H -0.484 3.510 -2.708; H -1.890 3.260 -0.750; H 0.460 3.722 -0.486"}}, {"species": "InCl(OSiH3)", "name": "chloro(siloxo)indium", "formula": "H3ClInOSi", "spin": "doublet", "⟨S²⟩_in_ωB97M-V": 0.755, "starts_relaxed": {"by the learned potential": 32, "by DFT, until clearly higher": 5}, "in_PBE0-D3(BJ)": {"bonds_to_the_centre": [{"ligand": "Cl", "count": 1, "distances_Å": {"In–Cl": 2.352}, "bond_order": 0.96, "relaxed_force_constant_N_per_m": 178, "ligand's_intrinsic_charge_e": -0.36}, {"ligand": "OSiH3", "count": 1, "distances_Å": {"In–O": 1.992}, "bond_order": 0.8, "relaxed_force_constant_N_per_m": 252, "ligand's_intrinsic_charge_e": -0.48}], "angles_degrees": {"Cl–In–O": [116]}, "centre's_charge_e": {"intrinsic": 0.84, "Bader": 1.2}, "centre's_intrinsic_spin_population": 0.67, "dipole_moment_D": 2.54, "highest_filled_level_eV": -7.04, "orbital_gap_eV": 2.72, "zero_point_energy_kJ_per_mol": 77.0, "entropy_at_298_K_J_per_mol_K": 375, "strongest_harmonic_infrared_bands_[cm⁻¹,km/mol]": [[966, 713], [982, 93], [2183, 148], [2194, 134], [2217, 123]], "atoms_Å": "In 0.000 0.000 0.000; Cl -1.729 1.411 -0.743; Si 2.607 -1.555 -1.482; O 1.283 -0.600 -1.401; H 3.281 -1.321 -2.784; H 3.569 -1.253 -0.384; H 2.244 -2.996 -1.378"}}, {"species": "Cl", "name": "chlorine atom", "formula": "Cl", "smiles": "[Cl]", "spin": "doublet", "⟨S²⟩_in_ωB97M-V": 0.752}], "run_times": ["search over shapes, conformers and spins, with the learned potential OrbMol-v2, 2 runs (7 to 8 atoms): 26 to 27 s each on 4 vCPUs (AMD EPYC).", "PBE0-D3(BJ) relaxations and vibrations, in the DFT code, 3 runs (1 to 8 atoms): 5 to 472 s each on 4 vCPUs (AMD EPYC, Intel Xeon).", "single points in four functionals, with PBE0's charges and bond orders, in the DFT code, 3 runs (1 to 8 atoms): 7 to 88 s each on 4 vCPUs (AMD EPYC, Intel Xeon).", "PBE0 single points without and with spin–orbit coupling, in the DFT code, 3 runs (2 to 8 atoms): 3 to 40 s each on 4 vCPUs (AMD EPYC).", "CCSD(T) in a triple-zeta basis, and MP2 in a quadruple-zeta one, in the DFT code (8 atoms): 40 s on 16 vCPUs (AMD EPYC).", "CCSD(T) in a triple-zeta basis, and MP2 in a quadruple-zeta one, in the DFT code (7 atoms): 107 s on 8 vCPUs (AMD EPYC).", "CCSD(T) in a triple-zeta basis, and MP2 in a quadruple-zeta one, in the DFT code (1 atoms): 4 s on 4 vCPUs (AMD EPYC).", "PBE0-D3(BJ) single points of the two unrelaxed fragments, in the DFT code (7 atoms): 9 s on 4 vCPUs (AMD EPYC)."]}